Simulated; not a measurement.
{"formula": "LaV3O9", "space_group": "P2_1/m", "property": "electronic permittivity and Born charges", "method": {"name": "HSE06 perturbation theory, with the ions held, on the structure from r²SCAN", "program": "dft", "known_error": "In our tests of HSE06 on 19 crystals without moments, the electronic permittivity was typically 2% from the measured one, and at worst 35% too low."}, "notes": ["The indices and the reflectance, at normal incidence, hold well below the gap and above the vibrations, and the polarisability is by Clausius and Mossotti's relation. A single permittivity is a mean over directions, and the single index and the reflectance follow from the mean electronic permittivity. The principal indices are listed lowest first, and the birefringence is their spread.", "Tensors have x along a and y in the plane of a and b, and a Born tensor is that of the atom at its site's listed position, with a row for each direction of the field. An element's sites are numbered in the structure's order.", "The structure's stability wasn't tested in HSE06.", "The remaining notes are on the crystal's structure and ground state.", "In our tests on thirteen oxides of pentavalent V, the gap in r²SCAN was from 13% narrower than the measured one to 30% wider, and more often wider."], "values": {"electronic_permittivity": 3.99, "refractive_index": 2.0, "principal_refractive_indices": [1.932, 2.005, 2.055], "birefringence": 0.123, "reflectance_below_the_gap": 0.111, "electronic_polarisability_Å3_per_formula_unit": 20.6, "electronic_permittivity_tensor": [[3.93, 0, -0.13], [0, 4.22, 0], [-0.13, 0, 3.82]], "born_charges_e": [{"site": "La", "mean": 4.79, "tensor": [[5.03, 0, -0.88], [0, 4.24, 0], [-0.06, 0, 5.11]]}, {"site": "V1", "mean": 4.13, "tensor": [[4.23, 0, -0.49], [0, 4.53, 0], [-0.58, 0, 3.62]]}, {"site": "V2", "mean": 4.4, "tensor": [[3.96, -0.06, 0.3], [-0.57, 5.51, -0.34], [-0.12, -0.31, 3.74]]}, {"site": "O1", "mean": -1.58, "tensor": [[-3.08, 0, 0.36], [0, -0.7, 0], [0.26, 0, -0.95]]}, {"site": "O2", "mean": -1.69, "tensor": [[-1.47, 0, -0.01], [0, -0.81, 0], [-0.32, 0, -2.8]]}, {"site": "O3", "mean": -2.43, "tensor": [[-1.44, 0, -0.48], [0, -4.3, 0], [-0.27, 0, -1.55]]}, {"site": "O4", "mean": -1.88, "tensor": [[-1.64, 0.66, -1.12], [0.78, -2.27, 1.08], [-0.95, 0.69, -1.74]]}, {"site": "O5", "mean": -1.71, "tensor": [[-2.67, 0.65, 1.02], [0.63, -1.21, -0.62], [0.97, -0.63, -1.26]]}, {"site": "O6", "mean": -2.42, "tensor": [[-1.29, 1.33, 0.54], [1.5, -3.51, -0.16], [0.58, -0.29, -2.46]]}]}, "structure": {"cell": {"a": 4.973, "b": 9.49, "c": 7.44, "beta": 100.25}, "sites": [["La", "2e", 0.0787, 0.25, 0.0011], ["V", "2e", 0.7359, 0.25, 0.3488], ["V", "4f", 0.4439, 0.5725, 0.3011], ["O", "2e", 0.0656, 0.25, 0.3534], ["O", "2e", 0.6143, 0.25, 0.125], ["O", "2e", 0.7168, 0.25, 0.723], ["O", "4f", 0.2225, 0.009, 0.1443], ["O", "4f", 0.2821, 0.1097, 0.7816], ["O", "4f", 0.3881, 0.5925, 0.5598]], "relaxed_in": "r²SCAN", "starting_structure": "a calculated one from the Materials Project"}, "ground_state": {"method": "r²SCAN", "program": "dft", "energy_above_hull_meV_per_atom": 14, "magnetic_order": "none"}, "run_times": {"this_property": ["HSE06 single point (26 atoms, 12 k-points): 70 s on 16 vCPUs (Intel Xeon).", "HSE06 DFPT permittivity and Born charges with their ground state (26 atoms, 12 k-points): 10 min on 16 vCPUs (AMD EPYC).", "Together these used 3.0 vCPU-hours."]}}